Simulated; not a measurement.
{"material": "amorphous SiO₂/largely crystalline HfO₂ with an oxide layer of 75% Ti and 25% Pr", "family": "dipole layers between amorphous silica and largely crystalline hafnia", "design": {"dopant": "Ti", "codopant": "Pr", "share": 25}, "added_cations_1e14_per_cm2": {"Pr": 1.81, "Ti": 5.44}, "method": "Learned potentials made this structure. NEP89 quenched the two films, and PET-MAD relaxed them, and then, with every mass set to 25 u, melted the middle of the stack at 5000 K, held it at 3200 K for 4.5 ps, cooled it to 1400 K in 9 ps and then to 100 K, and relaxed it. r²SCAN in our DFT code at 500 eV (PAW, Γ point, dipole correction) then relaxed it for up to 12 steps, towards 0.12 eV/Å. Atoms tagged 0 stayed where the potentials put them, and those tagged 2 moved as one body. The undoped stacks' and crystalline oxides' values were calculated beforehand in our DFT code, with the same PAW files. A threshold shift is the vacuum step of a blank, which is the same stack with a layer of HfO₂, less this stack's. The learned potential is poor for open 4f shells, so it melted La in place of Pr, and only the DFT relaxation tells the two apart. There Pr is trivalent, with its 4f electrons held in the core, so their levels are left out of the gap.", "check_against_measurements": "This method missed its check: for six elements, differences between mean shifts were 0.32 V off, where 0.25 was allowed and predicting no change gives 0.44. That supports a large change's direction, and not its size. The other quantities are unchecked. No measured shift was compared for Pr. Measured with Ti alone, in other stacks: about +0.25 V for 1 nm of its oxide (Maeng et al., Applied Physics Letters 96, 082905, 2010).", "limits": "There is no silicon channel, gate metal or fixed charge, and the layer was put at the interface by hand. The potentials have no explicit long-range electrostatics. PET-MAD's energies favour large dipoles more than r²SCAN's do, so it probably exaggerates differences between layers. The slab's free faces can set its gap. The melt's height is fixed by an assumed volume for each oxide, which the added thickness mostly repeats.", "note": "This is one small glass. Its step scatters from glass to glass by 0.6 to 1.2 V, depending on the layer, so only the mean of many is a prediction. A state's shares are as our DFT code divides it among the atoms, and another division would give other shares.", "caution": "Some of these results are doubtful; see the notes after them.", "zero_of_the_shifts": "The blank only adds HfO₂ to HfO₂, which should shift nothing, yet its vacuum step lies 0.26 ± 0.05 V from that of the stack with no layer, for an unknown cause. So the zero of these shifts is unsure by about that much, and those from the blank were mostly more negative than the measured ones. This layer's mean shift is negative from the blank and positive from the stack with no layer, so the calculation doesn't show which way it moves a threshold.", "threshold_shift_of_all_cells_V": {"mean": -0.144, "standard_error": 0.068, "cells": 127, "mean_from_the_stack_with_no_layer": 0.122}, "r2SCAN": {"vacuum_step_hafnia_less_silica_eV": 0.209, "slab_gap_eV": 2.386, "highest_filled_state_shares": {"Si": 0.0, "O": 0.95, "Hf": 0.04, "Ti": 0.0, "Pr": 0.0}, "lowest_empty_state_shares": {"Si": 0.01, "O": 0.23, "Hf": 0.01, "Ti": 0.75, "Pr": 0.0}, "threshold_shift_V": -2.141, "largest_force_left_eV_per_angstrom": 0.063, "dopants": {"Pr": {"effective_coordination_number": 6.36, "oxygen_bond_angstrom": 2.492, "share_of_its_oxygens_on_Si": 0.46, "share_of_its_oxygens_on_Hf": 0.54}, "Ti": {"effective_coordination_number": 4.14, "oxygen_bond_angstrom": 1.865, "share_of_its_oxygens_on_Si": 0.35, "share_of_its_oxygens_on_Hf": 0.43}}, "Si_O_Si_bridges": 42, "oxygens_on_one_Si": 12, "O_O_bonds": 0}, "structure_from_the_learned_potentials": {"cell_angstrom": [10.5, 10.5, 29.0], "elements": "Si O O O O Si Si O O O Si O Si O O Si Si O Si Si O O O O O O O Si O O Si O O O O O O O Si O Si Si O O Si O Si O O O O Si O O O O Si O O O Si O O Si O O Si O O Si Si Si O Hf Hf O O O O O O O O Hf O Hf O O O O O Hf O Hf O Hf O O O O O Hf Hf O O Hf Hf O O O O O Hf Hf O O O O Hf Hf O O O O Hf Hf O O O O Hf Hf O O Hf Hf O Hf Hf O O O Hf O Ti O O O Ti O O O Ti O O Ti O O Pr Ti O O O Pr O Ti O", "tags": "00000101101101110010101010110010110000110110010101101101111000011010010022122212111111222121212112212111221211122211112212211211122222211221221111111111111111111111111", "positions_angstrom": [[2.89, 8.423, 5.783], [7.888, 6.806, 6.131], [8.286, 2.009, 7.11], [9.665, 8.575, 5.635], [4.387, 8.602, 5.208], [9.319, 10.123, 12.538], [6.776, 9.222, 8.665], [3.174, 5.696, 9.734], [7.825, 0.239, 12.668], [8.072, 8.752, 7.801], [1.114, 0.5, 14.597], [6.989, 3.423, 18.127], [1.938, 3.24, 6.85], [7.673, 0.038, 9.38], [5.01, 2.558, 16.114], [8.878, 5.623, 9.943], [1.843, 8.073, 8.324], [3.144, 2.26, 6.371], [8.191, 7.314, 12.218], [1.388, 6.0, 6.325], [6.287, 2.301, 10.668], [4.971, 0.527, 5.618], [1.247, 0.91, 16.169], [1.742, 9.541, 5.426], [7.719, 4.629, 10.497], [8.966, 5.626, 8.32], [10.274, 5.134, 10.601], [4.889, 3.898, 15.216], [0.643, 9.047, 7.783], [0.4, 2.81, 6.546], [9.151, 0.788, 9.762], [2.182, 4.626, 6.087], [4.16, 7.524, 11.454], [5.286, 1.295, 13.629], [7.006, 9.18, 5.373], [5.868, 2.868, 6.062], [1.496, 6.551, 7.856], [10.315, 5.756, 6.028], [2.834, 6.916, 10.751], [6.116, 8.301, 9.794], [8.16, 8.385, 6.206], [7.733, 3.148, 11.109], [1.946, 7.47, 16.463], [10.125, 0.452, 6.155], [8.85, 5.644, 6.696], [4.211, 3.383, 9.801], [0.329, 9.528, 6.245], [2.136, 8.118, 9.896], [4.987, 1.571, 8.122], [8.822, 2.265, 10.344], [1.773, 6.35, 11.852], [9.874, 1.693, 7.127], [9.83, 10.457, 10.996], [5.235, 9.988, 11.58], [2.157, 7.042, 5.348], [8.531, 7.046, 10.636], [5.508, 8.428, 11.302], [1.952, 3.835, 11.06], [8.236, 6.063, 13.205], [5.635, 9.435, 7.538], [4.702, 1.822, 6.529], [6.578, 3.609, 8.424], [3.113, 8.473, 7.4], [0.922, 4.928, 11.714], [10.259, 0.182, 13.736], [1.97, 3.516, 8.435], [2.789, 4.109, 9.704], [10.328, 1.296, 8.612], [8.047, 4.34, 6.232], [5.504, 2.674, 9.22], [7.188, 3.207, 6.954], [5.518, 9.542, 5.924], [3.42, 2.13, 21.964], [10.42, 0.659, 23.358], [8.269, 4.258, 14.413], [6.916, 2.129, 21.969], [5.165, 4.617, 23.734], [5.171, 7.058, 23.785], [5.183, 8.752, 20.177], [5.172, 9.866, 23.731], [8.778, 0.704, 19.307], [1.768, 3.7, 15.986], [0.54, 5.723, 17.696], [3.411, 10.182, 19.559], [0.498, 4.335, 13.149], [1.705, 7.426, 18.607], [10.417, 4.657, 21.777], [10.414, 7.381, 21.972], [10.425, 9.908, 21.773], [10.382, 8.333, 18.251], [1.672, 9.863, 23.728], [5.19, 7.455, 18.602], [3.417, 4.658, 21.779], [3.375, 4.756, 19.7], [10.418, 2.132, 21.971], [7.048, 4.792, 19.569], [1.689, 8.79, 20.152], [3.418, 7.378, 21.975], [8.666, 4.617, 23.733], [1.615, 5.946, 19.978], [6.922, 7.376, 21.966], [1.707, 2.072, 17.793], [9.141, 6.74, 17.419], [10.305, 2.892, 18.108], [1.672, 1.805, 23.781], [3.421, 0.659, 23.356], [5.196, 2.297, 18.286], [8.664, 7.061, 23.792], [3.379, 6.163, 18.134], [3.813, 3.682, 13.983], [8.681, 3.595, 20.21], [3.424, 9.903, 21.774], [6.918, 5.911, 23.361], [8.666, 3.247, 22.26], [5.151, 3.475, 20.038], [2.242, 5.877, 14.629], [1.476, 0.621, 19.189], [6.312, 4.525, 14.681], [6.917, 0.661, 23.36], [8.668, 8.497, 22.257], [8.36, 8.256, 16.288], [1.666, 4.613, 23.733], [8.672, 9.87, 23.725], [5.265, 5.954, 19.884], [10.461, 4.496, 19.572], [1.667, 8.494, 22.257], [9.0, 0.529, 16.637], [5.178, 0.804, 19.77], [6.772, 0.969, 17.696], [5.166, 1.81, 23.787], [5.167, 3.249, 22.259], [5.171, 8.495, 22.258], [1.662, 7.056, 23.787], [6.918, 9.907, 21.776], [10.413, 5.909, 23.363], [6.975, 10.223, 19.677], [1.671, 3.412, 20.089], [1.669, 3.247, 22.257], [3.415, 5.909, 23.364], [6.597, 9.006, 18.112], [8.666, 1.81, 23.786], [6.919, 4.654, 21.778], [10.242, 9.862, 19.651], [8.564, 8.828, 20.2], [6.195, 0.908, 12.276], [3.478, 8.678, 18.252], [8.558, 2.909, 15.801], [7.788, 3.089, 12.69], [2.511, 7.782, 14.812], [2.066, 9.645, 14.45], [8.808, 5.85, 19.188], [4.287, 5.154, 16.068], [8.552, 2.093, 17.439], [6.713, 6.432, 17.648], [8.69, 5.67, 15.792], [7.547, 9.886, 16.654], [6.346, 9.683, 15.353], [3.304, 3.414, 18.151], [6.544, 7.053, 15.268], [2.007, 3.612, 14.185], [4.222, 8.045, 15.004], [9.188, 8.507, 12.702], [6.621, 7.846, 12.342], [4.295, 0.224, 15.479], [3.627, 0.891, 17.76], [2.458, 5.457, 16.442], [1.814, 1.807, 13.889]]}, "structure_after_r2SCAN": {"cell_angstrom": [10.5, 10.5, 29.0], "elements": "Si O O O O Si Si O O O Si O Si O O Si Si O Si Si O O O O O O O Si O O Si O O O O O O O Si O Si Si O O Si O Si O O O O Si O O O O Si O O O Si O O Si O O Si O O Si Si Si O Hf Hf O O O O O O O O Hf O Hf O O O O O Hf O Hf O Hf O O O O O Hf Hf O O Hf Hf O O O O O Hf Hf O O O O Hf Hf O O O O Hf Hf O O O O Hf Hf O O Hf Hf O Hf Hf O O O Hf O Ti O O O Ti O O O Ti O O Ti O O Pr Ti O O O Pr O Ti O", "tags": "00000101101101110010101010110010110000110110010101101101111000011010010022122212111111222121212112212111221211122211112212211211122222211221221111111111111111111111111", "positions_angstrom": [[2.89, 8.423, 5.783], [7.888, 6.806, 6.131], [8.286, 2.009, 7.11], [9.665, 8.575, 5.635], [4.387, 8.602, 5.208], [9.257, 10.114, 12.479], [6.776, 9.222, 8.665], [3.168, 5.709, 9.719], [7.76, 0.198, 12.601], [8.072, 8.752, 7.801], [1.058, 0.516, 14.473], [6.836, 3.453, 17.89], [1.938, 3.24, 6.85], [7.648, 0.046, 9.351], [4.873, 2.561, 15.893], [8.838, 5.632, 9.929], [1.843, 8.073, 8.324], [3.144, 2.26, 6.371], [8.155, 7.329, 12.146], [1.388, 6.0, 6.325], [6.259, 2.284, 10.623], [4.971, 0.527, 5.618], [1.129, 0.95, 16.022], [1.742, 9.541, 5.426], [7.695, 4.626, 10.485], [8.966, 5.626, 8.32], [10.254, 5.158, 10.528], [4.812, 3.9, 14.997], [0.643, 9.047, 7.783], [0.4, 2.81, 6.546], [9.131, 0.79, 9.736], [2.182, 4.626, 6.087], [4.137, 7.525, 11.444], [5.145, 1.307, 13.519], [7.006, 9.18, 5.373], [5.868, 2.868, 6.062], [1.496, 6.551, 7.856], [10.315, 5.756, 6.028], [2.815, 6.924, 10.737], [6.089, 8.286, 9.762], [8.16, 8.385, 6.206], [7.697, 3.13, 11.063], [1.799, 7.459, 16.21], [10.125, 0.452, 6.155], [8.85, 5.644, 6.696], [4.203, 3.405, 9.78], [0.329, 9.528, 6.245], [2.132, 8.136, 9.887], [4.987, 1.571, 8.122], [8.79, 2.278, 10.272], [1.718, 6.376, 11.799], [9.874, 1.693, 7.127], [9.806, 10.457, 10.954], [5.183, 10.0, 11.5], [2.157, 7.042, 5.348], [8.479, 7.074, 10.559], [5.474, 8.444, 11.266], [1.927, 3.864, 11.052], [8.189, 6.048, 13.074], [5.635, 9.435, 7.538], [4.702, 1.822, 6.529], [6.578, 3.609, 8.424], [3.113, 8.473, 7.4], [0.865, 4.956, 11.665], [10.195, 0.196, 13.647], [1.97, 3.516, 8.435], [2.779, 4.124, 9.705], [10.328, 1.296, 8.612], [8.047, 4.34, 6.232], [5.488, 2.685, 9.208], [7.188, 3.207, 6.954], [5.518, 9.542, 5.924], [3.256, 2.189, 21.693], [10.255, 0.718, 23.086], [8.22, 4.251, 14.304], [6.751, 2.188, 21.697], [5.0, 4.676, 23.462], [5.006, 7.117, 23.513], [5.009, 8.815, 19.897], [5.007, 9.925, 23.459], [8.621, 0.783, 19.071], [1.688, 3.704, 15.767], [0.367, 5.768, 17.493], [3.265, 10.222, 19.314], [0.383, 4.337, 13.06], [1.553, 7.477, 18.351], [10.252, 4.716, 21.506], [10.25, 7.44, 21.7], [10.261, 9.967, 21.501], [10.247, 8.403, 17.979], [1.508, 9.922, 23.457], [5.026, 7.506, 18.336], [3.253, 4.717, 21.507], [3.232, 4.83, 19.449], [10.253, 2.191, 21.699], [6.886, 4.836, 19.323], [1.537, 8.846, 19.876], [3.254, 7.437, 21.703], [8.501, 4.676, 23.461], [1.487, 6.016, 19.736], [6.758, 7.435, 21.694], [1.564, 2.166, 17.641], [9.0, 6.813, 17.215], [10.155, 2.931, 17.884], [1.508, 1.864, 23.509], [3.256, 0.718, 23.084], [5.055, 2.351, 18.057], [8.5, 7.12, 23.52], [3.239, 6.227, 17.878], [3.756, 3.718, 13.742], [8.518, 3.65, 19.935], [3.26, 9.962, 21.502], [6.754, 5.97, 23.09], [8.502, 3.306, 21.988], [4.993, 3.538, 19.782], [2.19, 5.866, 14.422], [1.323, 0.682, 18.985], [6.244, 4.524, 14.494], [6.753, 0.72, 23.088], [8.503, 8.556, 21.985], [8.212, 8.263, 16.007], [1.501, 4.672, 23.461], [8.508, 9.929, 23.453], [5.105, 6.024, 19.628], [10.292, 4.56, 19.313], [1.503, 8.553, 21.985], [8.858, 0.515, 16.438], [5.034, 0.862, 19.531], [6.615, 0.985, 17.45], [5.001, 1.869, 23.516], [5.003, 3.308, 21.988], [5.007, 8.554, 21.986], [1.497, 7.114, 23.515], [6.754, 9.966, 21.504], [10.249, 5.968, 23.091], [6.818, 10.273, 19.42], [1.515, 3.459, 19.78], [1.504, 3.306, 21.986], [3.251, 5.968, 23.093], [6.465, 9.028, 17.863], [8.502, 1.868, 23.515], [6.755, 4.713, 21.506], [10.092, 9.928, 19.391], [8.413, 8.893, 19.916], [6.132, 0.917, 12.237], [3.324, 8.752, 17.956], [8.454, 2.892, 15.644], [7.727, 3.01, 12.63], [2.424, 7.775, 14.592], [2.032, 9.683, 14.313], [8.625, 5.921, 18.962], [4.217, 5.161, 15.853], [8.402, 2.069, 17.281], [6.53, 6.476, 17.376], [8.587, 5.669, 15.644], [7.395, 9.883, 16.398], [6.185, 9.681, 15.107], [3.177, 3.518, 17.881], [6.421, 7.015, 15.058], [1.956, 3.588, 13.99], [4.122, 8.002, 14.86], [9.171, 8.497, 12.625], [6.588, 7.864, 12.301], [4.146, 0.204, 15.377], [3.469, 0.966, 17.562], [2.402, 5.454, 16.226], [1.772, 1.788, 13.714]]}, "notes_on_the_results": {"known_limit": "Where our DFT code holds a lanthanide's 4f shell in the core, it uses pslibrary's PAW files with an added f projector. That projector was set by agreement with VASP, so a repeat in VASP isn't wholly independent. "}, "run_times": ["melt and quench of 2 cells with the learned potential PET-MAD, 64 runs (167 atoms): 2,218 to 6,392 s each on 4 vCPUs (AMD EPYC, Intel Xeon).", "r²SCAN relaxation in our DFT code, 128 runs (167 atoms): 130 to 1,013 s each on 16 vCPUs (AMD EPYC, Intel Xeon).", "HSE06 single point in our DFT code, 4 runs (167 atoms): 500 to 757 s each on 16 vCPUs (AMD EPYC)."]}